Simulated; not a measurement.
{"formula": "C12H13F3N2O4", "space_group": "P2_1", "property": "band gap", "method": {"name": "HSE06, without phonons or spin–orbit coupling, but for the values that name the coupling", "program": "dft", "known_error": "In our tests on crystals of molecules or rare-gas atoms, HSE06's gap was 2 to 4.6 eV narrower than our G₀W₀'s and 3.8 narrower than one measured band gap, though 0.3 above one edge of absorption."}, "notes": ["Coordinates of k are in the reciprocal axes of the conventional cell."], "values": {"band_gap_eV": 5.38, "gap_type": "direct", "valence_top_at": "zone-boundary point k = (0.5, 0, −0.5)", "conduction_bottom_at": "zone-boundary point k = (0.5, 0, −0.5)", "least_direct_gap_eV": 5.38, "band_gap_with_spin_orbit_eV": 5.38}, "structure": {"cell": {"a": 7.796, "b": 5.872, "c": 13.6, "beta": 93.12}, "sites": [["C", "2a", 0.0114, -0.0069, 0.3718], ["C", "2a", 0.143, 0.5933, 0.038], ["C", "2a", 0.1648, 0.7231, 0.1234], ["C", "2a", 0.1758, 0.1335, 0.3991], ["C", "2a", 0.2126, 0.6659, 0.9513], ["C", "2a", 0.2525, 0.9293, 0.1211], ["C", "2a", 0.2906, 0.1145, 0.7931], ["C", "2a", 0.3068, 0.8675, 0.9498], ["C", "2a", 0.3241, 1, 0.0349], ["C", "2a", 0.3499, 0.0604, 0.6911], ["C", "2a", 0.3926, 0.9465, 0.8598], ["C", "2a", 0.4005, 0.8109, 0.7012], ["H", "2a", 0.0732, 0.4336, 0.0388], ["H", "2a", 0.1176, 0.6618, 0.1919], ["H", "2a", 0.1534, 0.0807, 0.7954], ["H", "2a", 0.1948, 0.5642, 0.8853], ["H", "2a", 0.2495, 0.078, 0.6323], ["H", "2a", 0.2691, 1.0331, 0.1869], ["H", "2a", 0.3161, 0.2903, 0.8151], ["H", "2a", 0.3449, 0.4922, 0.4071], ["H", "2a", 0.3508, 0.7684, 0.4415], ["H", "2a", 0.3963, 0.1575, 0.0335], ["H", "2a", 0.4772, 0.1052, 0.5256], ["H", "2a", 0.5294, 0.8616, 0.3329], ["H", "2a", 0.5197, 1.0163, 0.8805], ["O", "2a", 0.1909, 0.3183, 0.357], ["O", "2a", 0.2727, 0.0395, 0.4639], ["O", "2a", 0.4214, 0.7516, 0.7958], ["O", "2a", 0.422, 0.6773, 0.6353], ["N", "2a", 0.4264, 0.6331, 0.42], ["N", "2a", 0.5052, 0.1936, 0.6735], ["F", "2a", 0.0744, 0.5677, 0.7104], ["F", "2a", 0.0491, 0.7721, 0.3572], ["F", "2a", 0.097, 0.5011, 0.5546]], "relaxed_in": "r²SCAN+rVV10", "starting_structure": "a measured one from the Crystallography Open Database"}, "ground_state": {"method": "r²SCAN+rVV10", "program": "dft", "energy_above_hull_meV_per_atom": 276, "band_gap_eV": 4.58, "magnetic_order": "none"}, "notes_on_the_results": {"notes": ["The valence bands are as high at the zone-boundary point k = (0.5, 0, 0), to within 0.01 eV.", "Spin–orbit coupling doesn't change the gap in r²SCAN on this structure, and so is taken not to change HSE06's.", "The remaining notes are on the crystal's structure and ground state.", "Its volume ends 9% smaller than in the measured structure from which it began. The calculation leaves out thermal and zero-point expansion."]}, "run_times": {"this_property": ["HSE06 single point with band energies (68 atoms, 12 k-points, bands at 7 k-points): 1.7 min on 16 vCPUs (Intel Xeon).", "r²SCAN single point, 2 runs (68 atoms): 8 s (18 k-points) and 48 s (80 k-points) on 16 vCPUs.", "r²SCAN single point with band energies, 2 runs (68 atoms, 18 k-points): 24 s (bands at 5 k-points) and 50 s (bands at 46 k-points) on 16 vCPUs (Intel Xeon).", "r²SCAN+SOC single point with band energies (68 atoms, 18 k-points, with a search for the band edges over many further k-points): 5.2 min on 16 vCPUs (Intel Xeon).", "Together these used 2.4 vCPU-hours.", "Of these, the runs added for a study of the band edges with spin–orbit coupling (methods run: r²SCAN, r²SCAN+SOC) used 2.0 vCPU-hours.", "A calculation may also rest on runs that weren't added for it."]}}